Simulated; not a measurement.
{"formula": "BaYGa2", "space_group": "P4/mmm", "property": "optical response and colour of a metal", "method": {"name": "r²SCAN", "program": "dft", "known_error": "In our tests on 21 metals, its reflectance near 633 nm missed the measured one by 4 percentage points in the median, but by 19 to 28 in copper, TiN and AuAl₂, and in an earlier test by 38 in VN."}, "notes": ["The spectrum is that of independent particles, without local fields or spin–orbit coupling. The free electrons' damping isn't calculated, but taken as 0.1 eV. The transitions between bands are smeared by 0.1 eV, and their lifetimes, which would smooth peaks and dips, are left out.", "A reflectance is a flat surface's at normal incidence, and the colour is that of its mirror reflection in daylight. They and ε are means over polarisations. The film is free-standing and has that mean ε, and the sunlight is AM1.5G. The sphere is far smaller than the wavelength, and a value for a range is a mean over photon energy.", "The lowest plasmon is taken as the first energy at which ε₁ rises through zero with an ε₂ under 2, or under 5 if that zero is sharp. The strongest peak of energy loss can lie far higher. Over 8 eV ε₁ often grazes zero, so the plasmon can be many eV wide, and another zero could have counted. Its energy hasn't been tested against measurement."], "structure": {"cell": {"a": 3.831, "c": 7.569}, "sites": [["Ba", "1a", 0, 0, 0], ["Y", "1b", 0, 0, 0.5], ["Ga", "2h", 0.5, 0.5, 0.3087]], "relaxed_in": "r²SCAN", "starting_structure": "a calculated one from the Alexandria database"}, "values": {"unscreened_plasma_energy_of_free_electrons_eV": 4.49, "least_unscreened_plasma_energy_over_polarisations_eV": 3.19, "polarisation_of_plasmon_and_onset": "across c", "lowest_plasmon_eV": 10.71, "interband_onset_eV": null, "reflectance_percent": {"450 nm": 54, "550 nm": 60, "633 nm": 59, "650 nm": 58}, "permittivity_at_633_nm": {"ε1": -2.5, "ε2": 25}, "interband_ε2": {"0.5 eV": 22, "0.75 eV": 15, "1 eV": 15, "1.25 eV": 18, "1.5 eV": 21, "2 eV": 24, "3 eV": 9.6, "5 eV": 5.5}, "plasmonic_quality_−ε1/ε2_at_633_nm": 0.1, "colour_CIELAB": {"L*": 81, "a*": -1, "b*": 5, "C*": 5}, "sunlight_absorbed_by_an_opaque_piece_percent": 43, "daylight_through_a_10_nm_film_percent": 23, "width_of_hyperbolic_range_eV": 0.0, "absorption_of_a_small_sphere_in_water_um2_per_um3": {"400 to 700 nm": 18, "700 to 1350 nm": 6.1}, "mean_interband_ε2_from_800_to_2500_nm": 17}, "ground_state": {"method": "r²SCAN", "program": "dft", "energy_above_hull_meV_per_atom": 94, "magnetic_order": "none"}, "notes_on_the_results": {"notes": ["The free electrons' plasma energy is 4.49 eV (5.0 across c and 3.2 along c). The plasmon is given for light polarised across c, where the crystal conducts best. That polarisation's ε₁ first rises through zero at 1.15 eV, but with an ε₂ of 16 that is too damped to count as a plasmon. The lowest zero that is sharp, or has little loss, is the plasmon at 10.71 eV.", "Up to 8 eV, the mean ε₂ of the transitions between bands has local peaks of 26 at 1.8 eV and 3.2 at 7.1 eV. For light polarised across c, the ε₂ of the transitions between bands is already over 1 at 0.3 eV, the lowest energy that is looked at, so no onset is given. A clear window, in which it stays under 1 just above the plasmon, is looked for only where the plasmon lies under 5 eV.", "At 633 nm, depending on the polarisation, it reflects 60% across c and 57% along c, a contrast of 2 points by the unrounded values.", "The absorption of a small sphere of it in water has no strong, clear peak between 0.5 and 5 eV, but rises to 91 μm² per μm³ by 5 eV. The sphere's plasmon needs ε₁ near −3.5 and a small ε₂.", "From 0.61 eV to 1.14 eV, ε₁ is negative for one polarisation and positive for another, and that is the widest of several such stretches. But to count as hyperbolic it has to be larger in size than ε₂ in both, and no such range is 0.05 eV wide. Within that stretch it comes nearest at 0.99 eV, where ε is −6.7 + 14i across c and 9.5 + 21i along c."]}, "run_times": {"this_property": ["r²SCAN single point with independent-particle optics (4 atoms, 512 k-points, 66 bands, k·p interpolation between the k-points): 32 s on 4 vCPUs (AMD EPYC)."]}}